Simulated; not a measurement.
{"formula": "Cr2RuRh", "space_group": "Pmmn", "property": "altermagnetism and spin splitting", "method": {"name": "r²SCAN", "program": "dft", "known_error": "Its classing of a given order agreed with a second analysis for all 137 antiferromagnets in our tests, so it is as sure as the calculated order and structure."}, "notes": ["In the calculated order, spins are opposed in half of the Cr–Cr pairs at 2.69 Å and in all at 2.74 Å. The real crystal's pattern can be another.", "The remaining notes are on the crystal's structure and ground state.", "r²SCAN puts the magnetic metals Cr, Fe and Co too low in energy beside many of their compounds, so one that has been made can seem unstable, most of all where that element is among its competing phases.", "r²SCAN can give a metal moments that are too large, or that the real one lacks, and can choose the wrong order.", "r²SCAN's large moments on Cr made several metals' volumes over 5% too large in our tests."], "caution": "The crystal's structure or ground state is in some doubt; see the notes after the results.", "values": {"is_altermagnet": false, "largest_spin_moment_within_a_sphere_μB": 2.59, "best_other_order_less_best_altermagnet_meV_per_magnetic_atom": -176}, "structure": {"origin_choice": 2, "cell": {"a": 4.278, "b": 5.498, "c": 4.54}, "sites": [["Cr", "4e", 0.25, 0.501, 0.1805], ["Ru", "2a", 0.25, 0.25, 0.692], ["Rh", "2b", 0.25, 0.75, 0.6845]], "relaxed_in": "r²SCAN", "starting_structure": "a calculated one from the Alexandria database"}, "ground_state": {"method": "r²SCAN", "program": "dft", "energy_above_hull_meV_per_atom": 55, "magnetic_order": "antiferromagnetic"}, "notes_on_the_results": {"notes": ["It isn't an altermagnet, since a translation takes one spin's atoms to the other's, which makes the two spins' bands the same at every k-point. Of the orders that were searched, the best altermagnet lies 176 meV per Cr higher. That compares the best order of each sort on the structure and k-points of the search's rougher runs, and so leaves out what each gains by relaxing.", "The remaining notes are on the crystal's structure and ground state.", "In its magnetic order, a distortion strains the crystal by up to 0.3% and shifts atoms by up to 0.04 Å, which is averaged out in the structure that is given."]}}